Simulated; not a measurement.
{"step": "H2* + Cl* → HCl* + H*", "face": "NiSi(111)", "about": "Part of a network of reactions for the thermal atomic layer deposition of NiSi on itself. The slab was cut from the crystal at rev-vdW-DF2's lattice (a = 5.156, b = 3.364, c = 5.600 Å), and is 8.2 Å thick, with its lowest 57% of atoms held and Ni and Si outermost. In rev-vdW-DF2 it had the lowest surface energy, by only 1 to 3%, of 39 endings of 9 low-index faces that aren't polar, each in its smallest cell, at chemical potentials midway between those of the film's equilibria with its two neighbouring solids. In rev-vdW-DF2's tests of this slab with Cl, CO and an adatom, a finer k-mesh than the energies' moved an energy of adsorption by up to 0.01 eV (0.8%), a wider cell (where the site was the same) by 0.009 eV (0.7%), and more held layers by 0.03 eV (2.3%), where the percentages are of those energies' mean size.", "method": "Plane-wave PAW DFT in our DFT code. rev-vdW-DF2 made the structures and vibrations, from starts that learned potentials proposed, and r²SCAN+rVV10, optB88-vdW and RPBE are single points on those structures. optB88-vdW is close kin to rev-vdW-DF2, so their agreement shows little, and RPBE has no dispersion, so it binds large fragments too weakly. A star marks what is adsorbed. Each fragment is alone in its cell on a clean face, where a film that grows is crowded and rough. Energies are electronic, with no zero-point energy unless they say so. The slab is Ni42Si48, with its lowest 51 atoms held, in a cell of 1.16 nm² by 27.5 Å, with a dipole correction. Its k-mesh is 2×2 shifted for structures and 3×3 shifted for energies, which are extrapolated from a Gaussian smearing of 0.2 eV. Each energy had a search for lower electronic states. rev-vdW-DF2's also tested for a magnet, and the other methods have spin only where it found one. Wavenumbers are with the slab held still, so by the reduced mass the stretch of a bond to one of its atoms is too low, by up to about half where that atom is much the lighter. Reactants and products are each at their lowest found, and apart, from runs that aren't among those timed here. For a metal complex that any cycle doses, a whole silane, H2, O2, O3 and N2O, that is only among the forms in which it lands from the gas. Atoms count as bonded within 1.22 times the sum of their covalent radii plus 0.1 Å, and hollows of different stacking aren't told apart.", "search": "The learned potential PET-MAD began 18 scans and 40 guesses with the bonds half made, and refined the lowest, which it also tried at 24 other places. Another learned potential climbed from 32 copies of the lowest tops. DFT tried 4 of the lowest paths, and a lower one may exist. Moves between sites and conformers are taken to be faster than the step. One calculator jumped between all these structures, which is the likely cause of any warning on its trajectory's energy.", "known_errors": ["Against 15 barriers of small molecules on Ru, Rh, Ir and NiAl, derived from measurements (three are those of functionals that match molecular beams, one of them RPBE), the mean absolute error was 0.41 eV (46% of the mean size) in rev-vdW-DF2, 0.50 (55%) in r²SCAN+rVV10, 0.35 (39%) in optB88-vdW and 0.16 (18%) in RPBE. On average rev-vdW-DF2 put the 7 from the gas 0.56 eV (77%) too low, the 5 splittings on the surface 0.29 eV (31%) too low and the 3 recombinations 0.28 eV (22%) too high. In rev-vdW-DF2, 29 differences between them of over 0.2 eV (0.87 on average) were 58% off, and 86% had the right sign. So rev-vdW-DF2 missed our pass mark (0.2 eV and 25%, with differences under 50% off and 85% right in sign). RPBE met it. Trends between faces are barely tested. No measured case had a halogen, a precursor or a large ligand, or was on Mo or a silicide.", "A random 162 steps were searched again on PET-MAD alone, about three times as hard and from another seed. In rev-vdW-DF2 its top was over 0.1 eV lower (about 14% of a typical barrier) in 24, and that much higher in 11. Only 10 of the lower ones were converged saddles that lead to the products, and those were at most 0.5 eV lower.", "As a test of the program alone, VASP made r²SCAN+rVV10 single points on the same structures for 1099 steps of smaller fragments without spin. Its barriers differed from our DFT code's by a mean 0.004 eV (0.6% of their mean size), and by at most 0.03."], "outcome": "The top is a saddle that was converged on DFT's forces, with a negative curvature along its mode. DFT relaxations from its two sides gave the structures before and after it. Those could stop at 0.05 eV/Å, so either may be a shelf and no true minimum.", "top_above_the_reactants_eV": {"rev-vdW-DF2": 1.21, "r²SCAN+rVV10": 1.2, "optB88-vdW": 1.28, "RPBE": 1.31, "range": "0.11 eV, 9% of their mean size (0.08 eV without RPBE)"}, "reaction_energy_eV": {"rev-vdW-DF2": 0.74, "r²SCAN+rVV10": 0.73, "optB88-vdW": 0.78, "RPBE": 0.74, "range": "0.05 eV, 7% of their mean size (0.05 eV without RPBE)", "signs": "agree"}, "rates": {"about": "By transition-state theory, at kT/h over the highest in free energy of the top and the two sides, with no tunnelling, diffusion or count of equivalent paths. Where two fragments meet, a constant is per site, and is to be multiplied by both coverages. The adsorbate's atoms vibrate harmonically on a rigid slab, with imaginary modes and those under 50 cm⁻¹ raised to that, which understates the entropy of what is loosely bound.", "°C": [200, 300, 400], "forward": {"rev-vdW-DF2_zero_point_change_to_the_top_eV": 0.03, "rev-vdW-DF2_prefactor_over_the_top_at_300_°C_per_s": "3.4e+09", "log10_rate_constant_per_s": {"rev-vdW-DF2": [-3.5, -1.4, 0.1], "r²SCAN+rVV10": [-3.4, -1.3, 0.1], "optB88-vdW": [-4.3, -2.0, -0.5], "RPBE": [-4.6, -2.3, -0.7], "range": [1.2, 1.0, 0.8], "range_without_RPBE": [0.9, 0.7, 0.6]}}, "backward": {"rev-vdW-DF2_zero_point_change_to_the_top_eV": -0.04, "rev-vdW-DF2_prefactor_over_the_top_at_300_°C_per_s": "4.0e+11", "log10_rate_constant_per_s": {"rev-vdW-DF2": [7.0, 7.8, 8.4], "r²SCAN+rVV10": [7.0, 7.8, 8.3], "optB88-vdW": [6.7, 7.5, 8.1], "RPBE": [6.0, 6.9, 7.6], "range": [1.0, 0.9, 0.8], "range_without_RPBE": [0.3, 0.3, 0.3]}}}, "in_rev-vdW-DF2": {"apart": {"H2*": "no bond to the slab", "Cl*": "Cl to 1 Si", "HCl*": "no bond to the slab", "H*": "H to 1 Si"}, "along_the_path": {"before": {"eV_against_the_top_on_the_structures_mesh": -0.61, "parting_H1–H2_Å": 0.75, "forming_H2–Cl3_Å": 3.15, "bonded": "Cl to 1 Si"}, "top": {"eV_against_the_top_on_the_structures_mesh": 0.0, "parting_H1–H2_Å": 0.96, "forming_H2–Cl3_Å": 1.62, "bonded": "H to 1 Si; Cl to 1 Si"}, "after": {"eV_against_the_top_on_the_structures_mesh": -0.33, "parting_H1–H2_Å": 1.74, "forming_H2–Cl3_Å": 1.3, "bonded": "H to 1 Si"}}, "at_the_top": {"bonds_to_the_slab_Å": {"H1–Si(s)": [1.66], "Cl3–Si(s)": [2.41]}, "own_bonds_Å": {"H1–H2": 0.96, "H2–Cl3": 1.62}, "bader_charge_e": -0.66, "bader_charges_e": {"H1": -0.44, "H2": 0.29, "Cl3": -0.52}, "work_function_eV": {"clean": 4.92, "with_it": 4.88}, "largest_move_of_a_slab_atom_Å": 0.17, "wavenumbers_cm-1": "296i 66 125 323 405 816 835 1497 1640", "structure_Å": "H1 0.00 0.00 1.54; H2 -0.89 -0.25 1.79; Cl3 -2.40 -0.70 2.19; Si(s) 0.37 -0.15 -0.08; Si(s) -2.94 -1.07 -0.13"}}, "run_times": ["a search for a fragment's poses with the learned potential PET-MAD (92 atoms): 109 s on 16 vCPUs (AMD EPYC).", "a search for a step's saddles with the learned potential PET-MAD (93 atoms): 2,326 s on 16 vCPUs (AMD EPYC).", "rev-vdW-DF2 search for a saddle and its ends in our DFT code, with the learned potential PET-MAD choosing the steps, 2 runs (93 atoms): 626 to 978 s each on 16 vCPUs (AMD EPYC).", "rev-vdW-DF2 relaxation of a slab in our DFT code (90 atoms): 40 s on 16 vCPUs (AMD EPYC).", "rev-vdW-DF2 single point on a slab in our DFT code, with a search for lower electronic states, 3 runs (90 to 93 atoms): 25 to 332 s each on 16 vCPUs (AMD EPYC).", "r²SCAN+rVV10 single point on a slab in our DFT code, with a search for lower electronic states, 2 runs (90 to 93 atoms): 171 to 272 s each on 16 vCPUs (AMD EPYC, Intel Xeon).", "optB88-vdW single point on a slab in our DFT code, with a search for lower electronic states, 2 runs (90 to 93 atoms): 38 to 53 s each on 16 vCPUs (AMD EPYC).", "RPBE single point on a slab in our DFT code, with a search for lower electronic states, 2 runs (90 to 93 atoms): 40 to 52 s each on 16 vCPUs (AMD EPYC).", "searches for saddles and their ends with a learned potential, and not DFT (93 atoms): 13 s on one shared H100.", "rev-vdW-DF2 force constants of an adsorbate by finite differences in our DFT code (93 atoms): 483 s on 16 vCPUs (AMD EPYC)."]}